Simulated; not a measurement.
{"formula": "Al2CO", "space_group": "P-4m2", "property": "phonon spectrum", "method": {"name": "harmonic phonons by finite displacements in r²SCAN", "program": "The DFT code for the forces and phonopy 4.13 for the interpolation, with our own scripts for the force constants and sums", "known_error": "In our tests of r²SCAN on insulators without moments, the highest optical frequency at Γ, without any longitudinal shift, was typically 1.3% from the measured one (91 crystals) and the entropy at 298 K 1.2% (62), with nine in ten within about 6 and 4%, but one soft polar mode was 30% too low."}, "notes": ["The force constants are from frozen waves at 18 distinct wavevectors, on a superlattice that is at least 13 Å across.", "The LO–TO splitting is from Born charges and ε∞ found by perturbation theory with r²SCAN.", "The optical frequencies at Γ are without the shift of the longitudinal modes.", "The sums over the modes are given whether or not the crystal survives to each temperature, and leave out anharmonicity and thermal expansion.", "An instability between the calculated wavevectors could be missed, as could a weak one to a uniform strain.", "The Debye temperature is that of a Debye spectrum with the same mean frequency, and can lie far from the usual one, which rests on the sound waves.", "The dispersion's lines are in the reciprocal axes of the conventional cell, and run from Γ up to the wave that doubles the primitive cell. A point with * is interpolated, which is least sure for the lowest branches, and can make a real mode imaginary. At ζ = 0 the longitudinal modes have their shift for that direction.", "The remaining notes are on the crystal's structure and ground state.", "The gap in r²SCAN is typically 20 to 30% too narrow, by our tests."], "values": {"has_imaginary_modes": false, "highest_frequency_cm-1": 956, "optical_frequencies_at_gamma_cm-1": [308, 308, 438, 438, 485, 498, 697, 812, 812], "highest_longitudinal_frequency_at_gamma_cm-1": 956, "frequencies_at_zone_boundary_cm-1": {"R": [123, 213, 216, 239, 422, 428, 442, 516, 558, 733, 796, 831], "Z": [222, 222, 246, 246, 259, 335, 436, 436, 677, 808, 817, 817], "X": [239, 250, 302, 312, 382, 389, 428, 480, 610, 729, 792, 863], "M": [263, 269, 289, 289, 421, 421, 446, 535, 616, 714, 816, 816], "A": [327, 327, 365, 372, 431, 455, 455, 466, 509, 724, 809, 809]}, "dispersion_cm-1": {"(ζ, 0, 0)": {"ζ = 0": [0, 0, 0, 308, 325, 438, 485, 498, 529, 697, 812, 956], "ζ = 1/8*": [71, 87, 130, 305, 342, 437, 484, 487, 539, 696, 810, 947], "ζ = 1/4": [137, 170, 239, 297, 367, 433, 456, 485, 570, 695, 803, 921], "ζ = 3/8*": [196, 245, 278, 319, 358, 425, 430, 482, 601, 710, 795, 885], "ζ = 1/2": [239, 250, 302, 312, 382, 389, 428, 480, 610, 729, 792, 863]}, "(ζ, ζ, 0)": {"ζ = 0": [0, 0, 0, 308, 325, 438, 485, 498, 529, 697, 812, 956], "ζ = 1/8*": [108, 117, 177, 308, 353, 447, 476, 485, 531, 692, 815, 941], "ζ = 1/4": [196, 211, 310, 334, 373, 439, 461, 477, 527, 691, 823, 908], "ζ = 3/8*": [245, 268, 294, 318, 424, 425, 456, 493, 572, 705, 821, 856], "ζ = 1/2": [263, 269, 289, 289, 421, 421, 446, 535, 616, 714, 816, 816]}, "(0, 0, ζ)": {"ζ = 0": [0, 0, 0, 308, 308, 438, 438, 498, 583, 812, 812, 824], "ζ = 1/8*": [69, 69, 77, 304, 304, 438, 438, 472, 605, 813, 813, 822], "ζ = 1/4": [132, 132, 151, 291, 291, 424, 437, 437, 640, 815, 815, 818], "ζ = 3/8*": [187, 187, 218, 270, 270, 371, 436, 436, 667, 811, 816, 816], "ζ = 1/2": [222, 222, 246, 246, 259, 335, 436, 436, 677, 808, 817, 817]}}, "density_of_states": {"bin_width_cm-1": 50, "percent_of_modes": [0, 1, 2, 4, 8, 11, 8, 5, 16, 12, 5, 3, 0, 1, 6, 2, 11, 4, 1]}, "mean_frequency_cm-1": 475, "mean_frequency_by_element_cm-1": {"Al": 385, "C": 695, "O": 433}, "debye_temperature_of_the_mean_frequency_K": 911, "widest_gap_cm-1": 13, "branch_groups": [{"branches": 9, "range_cm-1": [0, 677], "kinetic_energy_percent": {"Al": 60, "O": 33}}, {"branches": 3, "range_cm-1": [690, 956], "kinetic_energy_percent": {"C": 78, "Al": 20}}], "zero_point_energy_meV_per_atom": 88.3, "vibrational_free_energy_meV_per_atom": {"50 K": 88, "100 K": 88, "200 K": 84, "298 K": 74, "600 K": 12, "1000 K": -122}, "vibrational_entropy_J_per_K_mol_atoms": {"50 K": 0.2, "100 K": 1.6, "200 K": 6.8, "298 K": 12.4, "600 K": 26.1, "1000 K": 37.9}, "isochoric_heat_capacity_J_per_K_mol_atoms": {"50 K": 0.7, "100 K": 4.0, "200 K": 11.6, "298 K": 16.4, "600 K": 22.1, "1000 K": 23.8}, "isochoric_specific_heat_at_298_K_J_per_g_K": 0.8, "mean_on_site_force_constant_N_per_m": {"Al": 286, "C": 376, "O": 188}, "rms_displacement_along_one_axis_at_298_K_Å": {"Al": 0.064, "C": 0.065, "O": 0.067}, "rms_displacement_along_one_axis_at_0_K_Å": {"Al": 0.045, "C": 0.051, "O": 0.052}, "rms_displacement_by_axis_at_298_K_Å": {"Al": {"c": 0.068, "perpendicular to c": 0.062}, "C": {"c": 0.074, "perpendicular to c": 0.061}, "O": {"c": 0.067, "perpendicular to c": 0.068}}}, "structure": {"cell": {"a": 3.274, "c": 4.141}, "sites": [["Al", "2g", 0, 0.5, 0.2393], ["C", "1a", 0, 0, 0], ["O", "1c", 0.5, 0.5, 0.5]], "relaxed_in": "r²SCAN", "starting_structure": "a calculated one from the Open Quantum Materials Database"}, "ground_state": {"method": "r²SCAN", "program": "dft", "energy_above_hull_meV_per_atom": 100, "magnetic_order": "none"}, "notes_on_the_results": {"notes": ["The zone's boundary is listed only where a wave doubles the cell. The softest mode there has 57% of its kinetic energy on Al, 22% on O and 21% on C.", "The remaining notes are on the crystal's structure and ground state.", "Another structure of this formula, one from the Materials Project in space group Pna2_1, lies 19 meV per atom below the crystal."]}, "run_times": {"this_property": ["r²SCAN single point, 23 runs: from 7 s (4 atoms, 512 k-points) to 15 s (8 atoms, 256 k-points) on 4 vCPUs (AMD EPYC), summing to 4.8 min.", "r²SCAN single point, 51 runs (16 atoms, 128 k-points): 5 to 10 s each on 16 vCPUs (AMD EPYC), summing to 6.0 min.", "r²SCAN DFPT permittivity and Born charges with their ground state (4 atoms, 320 k-points, further k-points of its own for the field's response): 17 s on 4 vCPUs (AMD EPYC).", "phonopy, phonon spectrum and thermal properties from given force constants (4 atoms): 2 s on 4 vCPUs (AMD EPYC).", "phonopy, phonon density of states from given force constants (4 atoms): 2 s on 4 vCPUs (AMD EPYC).", "phonopy, phonon dispersion from given force constants (4 atoms): 2 s on 4 vCPUs (AMD EPYC).", "Together these used 1.9 vCPU-hours."]}}